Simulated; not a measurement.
{"material": "amorphous SiO₂/largely crystalline HfO₂ with an oxide layer of 75% V and 25% Dy", "family": "dipole layers between amorphous silica and largely crystalline hafnia", "design": {"dopant": "V", "codopant": "Dy", "share": 25}, "added_cations_1e14_per_cm2": {"Dy": 1.81, "V": 5.44}, "method": "Learned potentials made this structure. NEP89 quenched the two films, and PET-MAD relaxed them, and then, with every mass set to 25 u, melted the middle of the stack at 5000 K, held it at 3200 K for 4.5 ps, cooled it to 1400 K in 9 ps and then to 100 K, and relaxed it. r²SCAN in our DFT code at 500 eV (PAW, Γ point, dipole correction) then relaxed it for up to 12 steps, towards 0.12 eV/Å. Atoms tagged 0 stayed where the potentials put them, and those tagged 2 moved as one body. The undoped stacks' and crystalline oxides' values were calculated beforehand in our DFT code, with the same PAW files. A threshold shift is the vacuum step of a blank, which is the same stack with a layer of HfO₂, less this stack's. The learned potential is poor for open 4f shells, so it melted Y in place of Dy, and only the DFT relaxation tells the two apart. There Dy is trivalent, with its 4f electrons held in the core, so their levels are left out of the gap.", "check_against_measurements": "This method missed its check: for six elements, differences between mean shifts were 0.32 V off, where 0.25 was allowed and predicting no change gives 0.44. That supports a large change's direction, and not its size. The other quantities are unchecked. Measured with Dy alone, in other stacks: about −0.25 V from a 1 nm cap, of which an unknown share reached the interface (Van Elshocht et al., Journal of Vacuum Science and Technology B 27, 209, 2009). No measured shift was compared for V.", "limits": "There is no silicon channel, gate metal or fixed charge, and the layer was put at the interface by hand. The potentials have no explicit long-range electrostatics. PET-MAD's energies favour large dipoles more than r²SCAN's do, so it probably exaggerates differences between layers. The slab's free faces can set its gap. The melt's height is fixed by an assumed volume for each oxide, which the added thickness mostly repeats.", "note": "This is one small glass. Its step scatters from glass to glass by 0.6 to 1.2 V, depending on the layer, so only the mean of many is a prediction. A state's shares are as our DFT code divides it among the atoms, and another division would give other shares.", "caution": "Some of these results are doubtful; see the notes after them.", "zero_of_the_shifts": "The blank only adds HfO₂ to HfO₂, which should shift nothing, yet its vacuum step lies 0.26 ± 0.05 V from that of the stack with no layer, for an unknown cause. So the zero of these shifts is unsure by about that much, and those from the blank were mostly more negative than the measured ones. This layer's mean shift is negative from the blank and positive from the stack with no layer, so the calculation doesn't show which way it moves a threshold.", "threshold_shift_of_all_cells_V": {"mean": -0.246, "standard_error": 0.07, "cells": 124, "mean_from_the_stack_with_no_layer": 0.017}, "r2SCAN": {"vacuum_step_hafnia_less_silica_eV": 0.191, "slab_gap_eV": 0.933, "highest_filled_state_shares": {"Si": 0.0, "O": 0.94, "Hf": 0.06, "V": 0.0, "Dy": 0.0}, "lowest_empty_state_shares": {"Si": 0.01, "O": 0.28, "Hf": 0.0, "V": 0.71, "Dy": 0.0}, "threshold_shift_V": -2.104, "largest_force_left_eV_per_angstrom": 0.094, "dopants": {"Dy": {"effective_coordination_number": 5.34, "oxygen_bond_angstrom": 2.275, "share_of_its_oxygens_on_Si": 0.18, "share_of_its_oxygens_on_Hf": 0.64}, "V": {"effective_coordination_number": 3.61, "oxygen_bond_angstrom": 1.7, "share_of_its_oxygens_on_Si": 0.16, "share_of_its_oxygens_on_Hf": 0.37}}, "Si_O_Si_bridges": 45, "oxygens_on_one_Si": 6, "O_O_bonds": 0}, "structure_from_the_learned_potentials": {"cell_angstrom": [10.5, 10.5, 30.0], "elements": "Si Si O O O O Si Si O Si Si Si O O Si O O O O O Si Si Si O Si Si O O Si Si O Si O O O O O Si Si O O O O O O O O O O O Si O Si O O O Si O O O Si O O O O O O O O Si Si O O O O O O O O Hf Hf O Hf Hf O O Hf O O Hf Hf O O O Hf O O O O O O O Hf O O Hf Hf Hf Hf O O Hf Hf O O O Hf Hf O O O O O O Hf O O Hf Hf O O O O Hf O O Hf O O O Hf O Hf O O V O O O O O V O Dy V O O O V O V O O O O V O O Dy O", "tags": "01010001011101111101010101100000111011110001101110110101101000011001101012222211222222211221121212121111111222211221222111212212121221111122111111111111111111111111111111", "positions_angstrom": [[0.085, 1.847, 6.36], [1.015, 8.132, 9.379], [5.733, 1.923, 9.022], [3.317, 5.473, 11.096], [9.48, 2.924, 5.728], [9.494, 8.159, 6.299], [8.336, 3.964, 6.355], [1.624, 8.365, 12.238], [6.788, 7.422, 6.07], [3.063, 3.878, 11.253], [6.922, 1.871, 10.076], [10.324, 9.977, 13.913], [6.843, 3.628, 5.781], [3.823, 3.372, 12.612], [4.15, 6.872, 11.274], [9.512, 8.835, 14.811], [5.562, 6.562, 12.01], [9.524, 9.849, 12.513], [8.656, 5.58, 6.251], [7.887, 7.477, 12.903], [0.212, 9.227, 6.651], [0.139, 3.81, 11.465], [4.4, 2.756, 8.627], [9.448, 3.149, 12.358], [8.275, 7.118, 6.731], [8.65, 7.32, 9.856], [1.36, 8.944, 10.752], [4.267, 8.167, 5.288], [3.259, 9.254, 6.038], [3.869, 7.798, 8.407], [1.657, 8.867, 5.927], [5.261, 3.991, 6.042], [7.041, 9.836, 13.063], [7.929, 6.125, 10.696], [1.51, 6.451, 14.811], [4.216, 2.88, 5.416], [3.138, 7.783, 12.192], [6.481, 0.821, 12.751], [7.155, 6.236, 12.137], [3.745, 3.238, 9.966], [1.594, 2.156, 5.81], [10.28, 0.24, 6.164], [2.362, 7.375, 8.834], [4.572, 7.662, 9.888], [0.328, 0.668, 18.754], [8.092, 7.309, 8.352], [8.382, 1.553, 9.44], [10.39, 0.791, 14.771], [7.124, 3.25, 10.918], [3.715, 9.208, 7.609], [7.842, 3.371, 12.38], [8.215, 8.697, 10.646], [5.203, 6.975, 5.967], [7.358, 4.825, 12.91], [8.313, 3.641, 7.936], [5.011, 1.072, 13.369], [8.172, 8.956, 12.262], [0.012, 2.103, 7.961], [10.273, 7.135, 9.735], [4.516, 6.73, 7.407], [3.172, 1.799, 6.087], [5.078, 5.465, 5.342], [3.427, 1.845, 7.698], [0.634, 5.086, 12.329], [9.991, 3.733, 9.958], [3.462, 0.288, 5.531], [4.916, 3.97, 7.654], [1.051, 3.648, 15.716], [6.469, 0.753, 11.14], [9.313, 2.744, 8.829], [0.45, 6.07, 13.651], [0.502, 9.185, 8.269], [3.158, 2.26, 20.961], [4.347, 4.292, 22.899], [1.87, 2.537, 24.657], [4.679, 6.042, 24.711], [9.929, 2.535, 24.711], [1.87, 6.04, 24.658], [7.451, 7.73, 16.396], [9.407, 6.262, 19.264], [3.236, 9.539, 23.184], [7.119, 9.541, 24.655], [5.824, 7.788, 24.285], [0.573, 4.284, 24.286], [4.347, 0.79, 22.9], [1.819, 7.79, 22.698], [0.572, 7.786, 24.285], [2.545, 2.669, 17.569], [7.506, 4.823, 16.101], [0.575, 0.785, 24.287], [8.487, 9.538, 23.184], [5.515, 1.49, 17.804], [5.662, 5.86, 20.8], [9.599, 0.786, 22.899], [4.118, 2.409, 19.246], [7.069, 7.786, 22.698], [2.798, 7.748, 18.8], [1.87, 9.537, 24.657], [0.45, 9.553, 20.803], [7.121, 6.041, 24.658], [0.301, 6.186, 20.583], [2.989, 9.422, 21.024], [7.035, 4.37, 20.54], [2.518, 5.41, 17.324], [5.676, 9.847, 20.416], [1.522, 7.714, 20.572], [9.488, 4.466, 16.135], [3.236, 6.041, 23.184], [5.822, 0.788, 24.286], [4.678, 9.538, 24.711], [7.117, 2.537, 24.656], [4.063, 9.339, 19.317], [9.511, 9.574, 19.39], [9.93, 6.036, 24.709], [1.819, 4.288, 22.701], [8.256, 0.79, 19.164], [8.486, 2.535, 23.185], [8.486, 6.036, 23.184], [4.676, 2.542, 24.712], [8.155, 6.126, 21.037], [4.432, 4.254, 18.805], [3.995, 0.823, 15.647], [9.597, 4.284, 22.9], [5.879, 2.552, 20.271], [3.236, 2.541, 23.184], [7.069, 0.788, 22.7], [8.228, 2.549, 21.087], [5.821, 4.29, 24.287], [9.524, 2.399, 19.379], [7.067, 4.29, 22.701], [8.786, 4.27, 19.337], [1.819, 0.791, 22.699], [9.598, 7.787, 22.897], [6.805, 7.75, 20.601], [3.023, 6.29, 20.968], [7.022, 5.706, 18.589], [6.959, 0.846, 20.675], [7.327, 2.111, 13.282], [4.348, 7.79, 22.897], [9.929, 9.536, 24.71], [1.651, 0.799, 20.562], [2.421, 1.437, 13.931], [4.16, 6.093, 19.38], [5.341, 7.725, 19.202], [1.848, 9.612, 16.153], [2.536, 3.959, 16.461], [9.69, 2.747, 17.282], [8.184, 9.55, 21.081], [6.959, 10.449, 15.802], [1.614, 3.146, 11.27], [3.817, 8.883, 14.555], [8.22, 9.179, 15.992], [4.877, 9.471, 17.328], [1.412, 7.295, 16.887], [5.41, 0.339, 16.614], [1.447, 9.577, 13.43], [0.232, 7.983, 18.731], [10.098, 5.881, 17.308], [3.832, 2.281, 13.97], [8.222, 7.945, 19.18], [2.829, 10.066, 14.843], [0.473, 2.374, 20.638], [5.112, 6.133, 16.79], [0.397, 7.441, 12.711], [3.076, 0.574, 18.971], [6.711, 6.096, 16.975], [9.678, 5.433, 14.414], [9.153, 9.708, 17.224], [0.738, 1.342, 16.711], [3.834, 3.483, 15.261]]}, "structure_after_r2SCAN": {"cell_angstrom": [10.5, 10.5, 30.0], "elements": "Si Si O O O O Si Si O Si Si Si O O Si O O O O O Si Si Si O Si Si O O Si Si O Si O O O O O Si Si O O O O O O O O O O O Si O Si O O O Si O O O Si O O O O O O O O Si Si O O O O O O O O Hf Hf O Hf Hf O O Hf O O Hf Hf O O O Hf O O O O O O O Hf O O Hf Hf Hf Hf O O Hf Hf O O O Hf Hf O O O O O O Hf O O Hf Hf O O O O Hf O O Hf O O O Hf O Hf O O V O O O O O V O Dy V O O O V O V O O O O V O O Dy O", "tags": "01010001011101111101010101100000111011110001101110110101101000011001101012222211222222211221121212121111111222211221222111212212121221111122111111111111111111111111111111", "positions_angstrom": [[0.085, 1.847, 6.36], [1.01, 8.116, 9.374], [5.733, 1.923, 9.022], [3.345, 5.405, 11.116], [9.48, 2.924, 5.728], [9.494, 8.159, 6.299], [8.336, 3.964, 6.355], [1.633, 8.26, 12.241], [6.788, 7.422, 6.07], [3.076, 3.81, 11.273], [6.932, 1.842, 10.06], [10.419, 9.816, 14.021], [6.843, 3.628, 5.781], [3.849, 3.264, 12.604], [4.182, 6.804, 11.262], [9.625, 8.63, 14.871], [5.606, 6.507, 11.98], [9.593, 9.76, 12.628], [8.656, 5.58, 6.251], [7.943, 7.393, 12.914], [0.212, 9.227, 6.651], [0.165, 3.745, 11.467], [4.4, 2.756, 8.627], [9.472, 3.07, 12.343], [8.275, 7.118, 6.731], [8.684, 7.273, 9.847], [1.326, 8.883, 10.776], [4.267, 8.167, 5.288], [3.259, 9.254, 6.038], [3.869, 7.798, 8.407], [1.657, 8.867, 5.927], [5.261, 3.991, 6.042], [7.094, 9.756, 13.018], [7.963, 6.079, 10.683], [1.583, 6.372, 14.816], [4.216, 2.88, 5.416], [3.153, 7.711, 12.156], [6.538, 0.73, 12.702], [7.193, 6.174, 12.129], [3.743, 3.212, 9.963], [1.594, 2.156, 5.81], [10.28, 0.24, 6.164], [2.362, 7.375, 8.834], [4.581, 7.621, 9.879], [0.491, 0.374, 18.814], [8.092, 7.309, 8.352], [8.387, 1.54, 9.412], [10.554, 0.582, 14.937], [7.135, 3.201, 10.928], [3.715, 9.208, 7.609], [7.868, 3.305, 12.385], [8.326, 8.645, 10.675], [5.203, 6.975, 5.967], [7.401, 4.765, 12.906], [8.313, 3.641, 7.936], [5.062, 0.93, 13.317], [8.26, 8.873, 12.294], [0.012, 2.103, 7.961], [10.298, 7.07, 9.679], [4.516, 6.73, 7.407], [3.172, 1.799, 6.087], [5.078, 5.465, 5.342], [3.427, 1.845, 7.698], [0.681, 5.0, 12.342], [10.001, 3.714, 9.963], [3.462, 0.288, 5.531], [4.916, 3.97, 7.654], [1.279, 3.445, 15.698], [6.512, 0.687, 11.092], [9.313, 2.744, 8.829], [0.511, 5.964, 13.688], [0.502, 9.185, 8.269], [3.352, 1.982, 21.018], [4.518, 4.052, 22.982], [2.041, 2.297, 24.739], [4.85, 5.802, 24.793], [10.1, 2.295, 24.794], [2.042, 5.8, 24.74], [7.637, 7.357, 16.448], [9.593, 6.005, 19.337], [3.407, 9.299, 23.266], [7.29, 9.301, 24.738], [5.995, 7.548, 24.368], [0.744, 4.044, 24.369], [4.518, 0.55, 22.982], [1.99, 7.55, 22.781], [0.743, 7.546, 24.368], [2.742, 2.458, 17.59], [7.742, 4.425, 16.209], [0.746, 0.545, 24.369], [8.658, 9.298, 23.266], [5.652, 1.208, 17.804], [5.85, 5.604, 20.891], [9.77, 0.546, 22.981], [4.289, 2.161, 19.306], [7.24, 7.546, 22.781], [2.972, 7.476, 18.876], [2.041, 9.297, 24.739], [0.602, 9.302, 20.895], [7.292, 5.801, 24.741], [0.48, 5.948, 20.654], [3.162, 9.184, 21.079], [7.24, 4.114, 20.638], [2.682, 5.209, 17.261], [5.808, 9.712, 20.416], [1.695, 7.474, 20.66], [9.734, 4.208, 16.185], [3.407, 5.801, 23.266], [5.993, 0.548, 24.369], [4.849, 9.298, 24.793], [7.288, 2.297, 24.738], [4.221, 9.102, 19.371], [9.668, 9.32, 19.482], [10.101, 5.796, 24.791], [1.99, 4.048, 22.783], [8.439, 0.547, 19.241], [8.657, 2.295, 23.267], [8.658, 5.796, 23.266], [4.847, 2.302, 24.794], [8.333, 5.885, 21.1], [4.444, 4.026, 18.887], [4.106, 0.587, 15.648], [9.768, 4.044, 22.982], [6.074, 2.337, 20.257], [3.408, 2.301, 23.266], [7.24, 0.548, 22.782], [8.406, 2.312, 21.162], [5.992, 4.05, 24.37], [9.706, 2.156, 19.427], [7.238, 4.05, 22.783], [8.969, 4.028, 19.411], [1.99, 0.551, 22.781], [9.769, 7.547, 22.979], [6.994, 7.499, 20.691], [3.198, 6.07, 21.072], [7.138, 5.409, 18.655], [7.14, 0.623, 20.757], [7.357, 2.026, 13.26], [4.519, 7.55, 22.98], [10.1, 9.296, 24.793], [1.825, 0.54, 20.642], [2.504, 1.273, 13.956], [4.358, 5.857, 19.52], [5.528, 7.508, 19.297], [2.024, 9.359, 16.177], [2.749, 3.744, 16.466], [10.006, 2.532, 17.376], [8.323, 9.306, 21.148], [7.06, 10.091, 15.832], [1.629, 3.068, 11.266], [3.947, 8.697, 14.484], [8.33, 8.855, 16.068], [4.928, 9.207, 17.336], [1.561, 7.092, 16.968], [5.514, 0.058, 16.624], [1.517, 9.422, 13.471], [0.402, 7.749, 18.798], [10.287, 5.627, 17.369], [3.905, 2.127, 13.933], [8.395, 7.674, 19.26], [2.958, 9.859, 14.842], [0.655, 2.114, 20.677], [5.315, 5.733, 16.766], [0.413, 7.326, 12.717], [3.205, 0.335, 18.996], [6.901, 5.722, 17.015], [9.793, 5.25, 14.472], [9.21, 9.384, 17.325], [1.038, 1.077, 16.849], [4.037, 3.271, 15.249]]}, "notes_on_the_results": {"known_limit": "Where our DFT code holds a lanthanide's 4f shell in the core, it uses pslibrary's PAW files with an added f projector. That projector was set by agreement with VASP, so a repeat in VASP isn't wholly independent. "}, "run_times": ["melt and quench of 2 cells with the learned potential PET-MAD, 64 runs (170 atoms): 2,067 to 5,485 s each on 4 vCPUs (AMD EPYC, Intel Xeon).", "r²SCAN relaxation in our DFT code, 127 runs (170 atoms): 118 to 1,572 s each on 16 vCPUs (AMD EPYC, Intel Xeon).", "HSE06 single point in our DFT code, 4 runs (170 atoms): 917 to 1,765 s each on 16 vCPUs (AMD EPYC, Intel Xeon)."]}